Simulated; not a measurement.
{"formula": "Cs2BeI5", "space_group": "Cm", "property": "electric field gradients and quadrupole couplings", "method": {"name": "r²SCAN+rVV10", "program": "dft", "known_error": "In our tests on 74 crystals, 83 quadrupole couplings of various elements lay typically 10% from the measured ones, and within 25% four times in five, though small ones can be far off."}, "notes": ["The gradients are for atoms at rest. Vzz is the tensor's principal value of largest size. A coupling is the size of eQVzz/h, for the isotope's tabulated quadrupole moment Q (Stone, IAEA, INDC(NDS)-0833, 2021). A site's number counts its element's sites in the structure's order.", "Spin–orbit coupling is left out, which can move the gradients at and beside I. In our tests it moved some heavy elements' by next to nothing, and Bi's in Bi₂Se₃ by over half."], "caution": "Some of these results are doubtful; see the notes after them.", "values": {"sites": {"Cs": {"Vzz_1e21_V_per_m2": 3.24, "asymmetry": 0.71, "isotope": "133Cs", "quadrupole_coupling_size_MHz": 0.269, "highest_NQR_line_MHz": 0.055}, "Be": {"Vzz_1e21_V_per_m2": 0.29, "asymmetry": 0.39, "isotope": "9Be", "quadrupole_coupling_size_MHz": 0.366, "highest_NQR_line_MHz": 0.188}, "I1": {"Vzz_1e21_V_per_m2": 29.5, "asymmetry": 0.07, "Vzz_axis": "towards a neighbouring Be", "isotope": "127I", "quadrupole_coupling_size_MHz": 490, "highest_NQR_line_MHz": 147}, "I2": {"Vzz_1e21_V_per_m2": 56.6, "asymmetry": 0.81, "Vzz_axis": "along c", "isotope": "127I", "quadrupole_coupling_size_MHz": 942, "highest_NQR_line_MHz": 257}, "I3": {"Vzz_1e21_V_per_m2": 69.7, "asymmetry": 0.09, "Vzz_axis": "along c (towards a neighbouring I)", "isotope": "127I", "quadrupole_coupling_size_MHz": 1160, "highest_NQR_line_MHz": 347}, "I4": {"Vzz_1e21_V_per_m2": 32.1, "asymmetry": 0.07, "Vzz_axis": "towards a neighbouring Be", "isotope": "127I", "quadrupole_coupling_size_MHz": 533, "highest_NQR_line_MHz": 160}}}, "structure": {"cell": {"a": 9.614, "b": 11.934, "c": 6.659, "beta": 106.1}, "sites": [["Cs", "4b", 0, 0.2296, 0], ["Be", "2a", 0.3918, 0, 0.2988], ["I", "2a", 0.2664, 0, 0.9317], ["I", "2a", 0.6679, 0, 0.349], ["I", "2a", 0.6934, 0, 0.8582], ["I", "4b", 0.3393, 0.1734, 0.4419]], "relaxed_in": "r²SCAN+rVV10", "starting_structure": "a calculated one from the Alexandria database"}, "ground_state": {"method": "r²SCAN+rVV10", "program": "dft", "energy_above_hull_meV_per_atom": 77, "magnetic_order": "none"}, "notes_on_the_results": {"notes": ["By Löwdin's projections, I2's p orbital along the axis of Vzz holds 1.47 electrons, and the two across it 1.78 each on average; I3's p orbital along the axis of Vzz holds 1.45 electrons, and the two across it 1.86 each on average; I4's p orbital along the axis of Vzz holds 1.57 electrons, and the two across it 1.83 each on average. These counts move charge from anions to cations, so they compare only between sites with like neighbours, and to about 0.03 electron. In our tests such counts followed large changes of a gradient, but not always those of about 10%.", "At Cs and Be, a coarser mesh of k-points may change the gradient by up to a quarter, or by 0.04 × 10²¹ V/m² where it is small.", "Where the asymmetry is near 1, Vzz's sign and axis say little.", "The remaining notes are on the crystal's structure and ground state.", "In our runs, under 1% of the halogen-rich crystals that began from a measured structure were metals without moments. So the real crystal may distort, split its valences or take moments, and have a gap, though HSE06 seldom opened one in such a metal's own structure."]}, "run_times": {"this_property": ["r²SCAN+rVV10 single point with electric field gradients, 2 runs (8 atoms): 74 s (576 k-points) and 82 s (1,296 k-points) on 16 vCPUs (Intel Xeon).", "r²SCAN+rVV10 single point (8 atoms, 270 k-points): 34 s on 16 vCPUs (Intel Xeon).", "Together these used 51 vCPU-minutes."]}}